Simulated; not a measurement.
{"film": "amorphous In–Zn oxide (In:Zn = 1:5)", "defect": "one added H", "series": "Added H atoms in amorphous In–Zn oxide (In:Zn = 1:5), from site to site", "method": "Plane-wave PAW DFT in our DFT code, at the one k-point (¼, ¼, ¼) and at the film's own fixed lattice. r²SCAN found the structures, with the middle of a smooth cutoff at 330 eV in the searches and then at 540 eV. HSE06, DD-PBE0 and HISS are single points at those structures, at 510 eV. DD-PBE0 has 1/ε∞ = 0.253 of exact exchange, by the film's calculated ε∞, and HISS is a double range-separated hybrid. An even number of electrons was relaxed without spin, and then tested for a lower magnetic state in r²SCAN, but in the hybrids only at saddles with a narrow gap. \"HSE06, relaxed\" is no single point, but has each structure converged again in HSE06. At each charge DFT relaxed starting structures about the site, and for a full shell that stayed there a learned potential proposed more. The lowest form at the site was taken, which needn't be the lowest in the cell. Where hops were searched, it then settled, step by step, into any lower minimum that it reaches with its electrons kept, either over less than 0.2 eV or, if that minimum is no hop away, by a way no higher than its lowest hop. Values are for the settled form unless they say otherwise. H was searched throughout one sphere, of radius 3.5 Å about an O, so its forms lie at different places. At +1 it's a hydroxyl. At −1 it was searched as H⁻ on metal, and separately as a hydroxyl beside two electrons that metals trap within 4.2 Å of the H, and a level takes the lower of those in each method unless it says otherwise. That second search mostly began by drawing two metals together as the O between them made way. It had no learned potential, hops or settling, so how fast its form arises is unknown, and charge 0 wasn't started from it. A hop moves an O or H by over 1.5 Å to another site, or changes what an H is bonded to. It keeps any trapped electrons at every minimum and saddle on its way, and in r²SCAN has a barrier back of at least 0.15 eV. Its barrier is r²SCAN's highest saddle over the start, with no zero-point energy or correction for images. Where it has several, those within 0.1 eV of that one were tested too, and some lower ones, as where its prefactor is large. Its rate adds the waiting time over any of them that lengthens the wait by a quarter or more in some method. An untested one may still be the slowest. A rate is along that one way, and counts no time in any minimum but the start. A hop's end may fall further. A single hop may be undone, so these aren't the activation energies of diffusion. Climbing-image nudged elastic bands (NEBs) ran towards the likeliest neighbouring minima. A saddle was sought at each hump, and any that converged was relaxed down both sides, until saddles, or NEBs with no hump, joined the two ends, or a few rounds had run. The lowest hops found are given, with each sort of end in turn. Rates are from harmonic transition-state theory with quantum modes and no thermal expansion, times Skodje and Truhlar's tunnelling factor for a parabolic barrier. A prefactor is one saddle's rate divided by exp(−barrier/kT), so it includes the zero-point energy, which the barrier leaves out. Every method's rate has r²SCAN's prefactor, in which any other mode within 15 cm⁻¹ of zero counts as 15. The modes are the whole cell's, at the lower cutoff. Structures and charges are r²SCAN's. In, Ga and Zn count as bonded to O within 2.65, 2.35 and 2.5 Å, and to H within 2.45, 2.2 and 2.25. A bond to O is broken or made if it passes that by 0.15 Å on both sides. Coordinates are in Å from the O, the vacant site, the H or the middle of two H.", "film's_making": "The film is modelled by 6 cubic, periodic and stoichiometric cells of 150 atoms, with no surface and no hydrogen of their own. A learned potential cooled each from a melt, at 30 K/ps from 1,900 to 700 K, at no pressure. Most compositions were cooled more slowly, but those like this one then tend to crystallise. 2 more of this film's cells were dropped for beginning to crystallise. r²SCAN relaxed the cells to zero pressure, though a cube keeps a shear stress of about 1 GPa, and aged them: it put a vacancy (neutral, and +2) or a proton at each O, or a hydride beside each metal atom, relaxed, undid that and relaxed again, and kept any form that was over 0.04 eV lower with no O–O or metal–metal bond. A wider search can still find lower ones. A sputtered or ALD film isn't made so, and its structure may differ.", "known_errors": "At 34 sites r²SCAN's search was repeated with twice the effort and another seed. Of their 50 lowest barriers, 37 stayed within 0.05 eV. The rest moved by a median of 24%, and three several-fold, mostly as the defect began in another form. At the full cutoff and with opposite finite differences, 12 hops' r²SCAN prefactors moved by 0.08 of a decade (root mean square; 20%), but the harmonic approximation itself wasn't tested. Converged again in cells eight times as large, in r²SCAN at the lower cutoff, 61 barriers moved by 0.10 eV (root mean square; 12% of their mean), and most where the defect rearranges the film widely. Nine more had saddles whose filled level lay over r²SCAN's conduction edge or within 0.3 eV of it, and at least four of those ionised. Even with their electrons kept at the defect, the nine fell by 25% on average (17% in HSE06 at those structures), and two by over 75%. At the same structures, 31 r²SCAN barriers differed in VASP by 0.05 eV (root mean square; 6%). Against the RPA at the same structures, 36 barriers of defects with H were on average 12% lower in r²SCAN, and 7 to 8% in HSE06 and DD-PBE0, while HISS's scattered by 12%. For 24 of bare vacancies, the root mean square difference was 5% in HSE06 and DD-PBE0, 10% in r²SCAN and 14% in HISS. ", "lab_check": "We found no measurement of single hops in a film, or of H⁻'s, so only H⁺'s long-range diffusion was tested. For H⁺ in crystalline In₂O₃, HSE06's diffusivity at 450 °C was 6 times the measured one, within our bar of 30 times, but its activation energy was 44% (0.21 eV) too high, which misses our bar of 25%. In amorphous InGaZnO₄, HSE06's diffusivity (a geometric mean of eight cells) was off from four measured ones by a factor of 12 (from the logarithms' root mean square), within the bar of 30, being about 12 times too low at 100 °C and 19 times too high at 400. Its activation energy was 54% (0.44 eV) over the slope through those four, which misses the bar of 25%, and the other methods' were 46 to 68% over. The search was widened after the first comparison, in which HSE06 had a factor of 14 and 61%. The four are from one study, by way of a later paper's figure, of films rich in H whose ratio we took to be 1:1:1, and don't lie on one line: deuterium's slope up to 200 °C is 0.89 eV, and H's from 300 °C is 1.29. In crystalline ZnO, where we set no bar as measured slopes disagree, HSE06's diffusivity at 300 °C was about 85 times two measured ones, which traps may lower. Models of films' anneals and transistors' drift that were built on like calculations have missed their tests against measurements.", "cell": {"atoms": "In12 Zn60 O78", "side_Å": 12.31, "film's_density_g/cm³": 5.92}, "site": "cell 1, site 131, an O that was chosen at random, apart from its cell's others", "charges": [{"charge": "+1", "start": {"hydrogen_is": "a hydroxyl", "hydrogen": [{"nearest_O_Å": 0.965, "next_O_Å": 2.67, "between_those_O_Å": 2.86, "nearest_O's_metals": "Zn at 1.96 Å (4 O), Zn at 2.04 Å (5 O), Zn at 2.16 Å (5 O)", "Bader_charge_e": 0.57}]}, "search": "36 relaxations at neighbouring places, 76 NEBs and 74 saddles, after pooling with another search in this cell", "hops": [{"hop": "the proton moves to another O", "saddles_on_the_way": 2, "H_moves_Å": [1.95], "film's_change": {"furthest_move": "O by 0.81 Å", "move_over_0.5_Å": "2 O", "bonds_broken": "4 Zn–O", "bonds_made": "2 Zn–O"}, "saddle": {"its_unstable_mode_moves_most": "H", "hydrogen": [{"nearest_O_Å": 1.166, "next_O_Å": 1.31, "between_those_O_Å": 2.46, "nearest_O's_metals": "Zn at 1.95 Å (4 O), Zn at 1.98 Å (4 O), Zn at 2.06 Å (4 O)", "Bader_charge_e": 0.62}], "atoms_within_3.5_Å_of_the_moving_H_xyz": "H 0.00 0.00 0.00; O -1.09 0.06 0.40; O 1.09 -0.09 -0.72; Zn -1.15 1.30 -1.25; Zn -1.33 -1.84 0.07; O 0.09 2.44 -0.19; Zn 1.88 1.63 -0.23; Zn 2.35 -1.56 -0.78; Zn -2.65 0.88 1.31; Zn 1.50 -0.02 -2.77; O -1.21 -2.25 -1.85; O -0.25 -2.88 1.29; O -0.50 0.83 -3.03; Zn -0.29 2.83 1.67; Zn 0.40 -1.86 2.88", "imaginary_wavenumber_cm⁻¹": 893}, "end": {"hydrogen_is": "a hydroxyl", "hydrogen": [{"nearest_O_Å": 0.98, "next_O_Å": 1.87, "between_those_O_Å": 2.84, "nearest_O's_metals": "Zn at 1.98 Å (4 O), Zn at 2.01 Å (4 O), Zn at 2.09 Å (5 O)", "Bader_charge_e": 0.6}]}, "end_over_the_start_eV": {"r²SCAN": 0.11, "HSE06": 0.1, "DD-PBE0": 0.1, "HISS": 0.04, "HSE06, relaxed": 0.1}, "barrier_eV": {"r²SCAN": 0.47, "HSE06": 0.47, "DD-PBE0": 0.48, "HISS": 0.5, "HSE06, relaxed": 0.47}, "barrier's_range_across_methods": {"eV": 0.03, "percent_of_their_mean": 6}, "zero-point_change_eV": -0.1, "rates": {"100 °C": {"prefactor_THz": 69.0, "log10_of_the_rate_per_second": {"r²SCAN": 7.5, "HSE06": 7.5, "DD-PBE0": 7.4, "HISS": 7.1, "HSE06, relaxed": 7.5}, "range_in_decades": 0.4, "H's_rate_over_D's": 4.8}, "250 °C": {"prefactor_THz": 20.0, "log10_of_the_rate_per_second": {"r²SCAN": 8.8, "HSE06": 8.8, "DD-PBE0": 8.7, "HISS": 8.5, "HSE06, relaxed": 8.8}, "range_in_decades": 0.3, "H's_rate_over_D's": 3.1}, "400 °C": {"prefactor_THz": 11.0, "log10_of_the_rate_per_second": {"r²SCAN": 9.5, "HSE06": 9.5, "DD-PBE0": 9.5, "HISS": 9.3, "HSE06, relaxed": 9.5}, "range_in_decades": 0.2, "H's_rate_over_D's": 2.4}}}, {"hop": "the proton moves to another O", "saddles_on_the_way": 3, "at_the_highest": "a rearrangement on the way", "H_moves_Å": [0.73], "film's_change": {"furthest_move": "O by 1.74 Å", "move_over_0.5_Å": "9 O, 5 Zn and 3 In", "bonds_broken": "3 In–O and 9 Zn–O", "bonds_made": "1 In–O and 7 Zn–O"}, "saddle": {"its_unstable_mode_moves_most": "O", "hydrogen": [{"nearest_O_Å": 1.024, "next_O_Å": 1.67, "between_those_O_Å": 2.67, "nearest_O's_metals": "Zn at 1.97 Å (4 O), Zn at 2.00 Å (4 O), Zn at 2.02 Å (4 O)", "Bader_charge_e": 0.63}], "moving_O's_metals": "Zn at 1.89 Å (4 O), Zn at 1.90 Å (4 O), In at 2.09 Å (5 O)", "atoms_within_3.5_Å_of_the_moving_O_xyz": "O 0.00 0.00 0.00; Zn -1.76 0.22 -0.66; Zn 0.66 0.35 1.74; In 0.74 1.68 -0.98; O 2.20 1.33 0.84; Zn 1.12 -2.45 0.46; O 0.79 -1.62 2.16; O -0.57 1.19 -2.57; O -2.26 -1.53 -1.05; Zn -0.77 -2.45 -1.88; O 0.75 -1.70 -2.80; O -2.88 1.70 -0.67; O -0.11 1.43 3.16", "imaginary_wavenumber_cm⁻¹": 41}, "end": {"hydrogen_is": "a hydroxyl", "hydrogen": [{"nearest_O_Å": 1.008, "next_O_Å": 1.76, "between_those_O_Å": 2.74, "nearest_O's_metals": "Zn at 1.99 Å (4 O), Zn at 2.00 Å (4 O), Zn at 2.04 Å (4 O)", "Bader_charge_e": 0.63}]}, "end_over_the_start_eV": {"r²SCAN": 0.77, "HSE06": 0.84, "DD-PBE0": 0.84, "HISS": 1.01, "HSE06, relaxed": 0.83}, "barrier_eV": {"r²SCAN": 1.04, "HSE06": 1.05, "DD-PBE0": 1.06, "HISS": 1.2, "HSE06, relaxed": 1.04}, "barrier's_range_across_methods": {"eV": 0.15, "percent_of_their_mean": 14}, "zero-point_change_eV": -0.05, "other_saddles_that_slow_it": [{"over_r²SCAN's_highest_eV": {"r²SCAN": -0.02, "HSE06": 0.03, "DD-PBE0": 0.03, "HISS": 0.06}, "imaginary_wavenumber_cm⁻¹": 46, "zero-point_change_eV": -0.05, "prefactor_THz": {"100 °C": 40.0, "250 °C": 30.0, "400 °C": 26.0}}], "rates": {"100 °C": {"prefactor_THz": 220.0, "log10_of_the_rate_per_second": {"r²SCAN": -0.4, "HSE06": -0.9, "DD-PBE0": -1.0, "HISS": -3.4, "HSE06, relaxed": -0.9}, "range_in_decades": 3.1, "H's_rate_over_D's": 1.1}, "250 °C": {"prefactor_THz": 160.0, "log10_of_the_rate_per_second": {"r²SCAN": 3.5, "HSE06": 3.1, "DD-PBE0": 3.0, "HISS": 1.3, "HSE06, relaxed": 3.1}, "range_in_decades": 2.2, "H's_rate_over_D's": 1.1}, "400 °C": {"prefactor_THz": 130.0, "log10_of_the_rate_per_second": {"r²SCAN": 5.6, "HSE06": 5.3, "DD-PBE0": 5.3, "HISS": 4.0, "HSE06, relaxed": 5.4}, "range_in_decades": 1.7, "H's_rate_over_D's": 1.1}}, "notes": ["Its rates, and H's over D's (in r²SCAN), count the other saddle given too, while the barrier and the prefactor beside them are those of r²SCAN's highest alone. A height over it is from single points at both saddles, as the search left them, with spin tested only at a narrow gap. Relaxed HSE06 takes HSE06's."]}, {"hop": "the proton moves to another O", "saddles_on_the_way": 6, "H_moves_Å": [4.09], "film's_change": {"furthest_move": "O by 1.76 Å", "move_over_0.5_Å": "10 O, 7 Zn and 1 In", "bonds_broken": "1 In–O and 8 Zn–O", "bonds_made": "1 In–O and 8 Zn–O"}, "saddle": {"its_unstable_mode_moves_most": "H", "hydrogen": [{"nearest_O_Å": 1.196, "next_O_Å": 1.25, "between_those_O_Å": 2.42, "nearest_O's_metals": "Zn at 1.99 Å (4 O), Zn at 2.03 Å (4 O), Zn at 2.23 Å (4 O), In at 2.42 Å (5 O)", "Bader_charge_e": 0.6}], "atoms_within_3.5_Å_of_the_moving_H_xyz": "H 0.00 0.00 0.00; O -0.13 0.99 0.65; O 0.49 -0.97 -0.62; Zn 1.71 -0.26 0.84; Zn -1.37 -1.80 -0.81; In -2.16 1.07 -0.67; Zn 0.69 2.46 -0.49; O -1.48 -0.22 -2.16; Zn 0.50 0.03 -2.59; O -2.59 -0.74 0.23; Zn -1.16 2.02 2.00; O 1.58 -1.70 2.07; O 1.27 1.88 -2.22; O 3.14 0.75 0.11; Zn 1.83 -2.24 -1.49; O -1.14 2.90 -1.16", "imaginary_wavenumber_cm⁻¹": 950}, "end": {"hydrogen_is": "a hydroxyl", "hydrogen": [{"nearest_O_Å": 0.979, "next_O_Å": 1.69, "between_those_O_Å": 2.6, "nearest_O's_metals": "Zn at 1.99 Å (4 O), Zn at 2.01 Å (4 O), Zn at 2.10 Å (4 O)", "Bader_charge_e": 0.57}]}, "end_over_the_start_eV": {"r²SCAN": 0.52, "HSE06": 0.61, "DD-PBE0": 0.62, "HISS": 0.75, "HSE06, relaxed": 0.61}, "barrier_eV": {"r²SCAN": 1.13, "HSE06": 1.2, "DD-PBE0": 1.21, "HISS": 1.4, "HSE06, relaxed": 1.2}, "barrier's_range_across_methods": {"eV": 0.27, "percent_of_their_mean": 22}, "zero-point_change_eV": -0.17, "rates": {"100 °C": {"prefactor_THz": 780.0, "log10_of_the_rate_per_second": {"r²SCAN": -0.4, "HSE06": -1.3, "DD-PBE0": -1.5, "HISS": -4.0, "HSE06, relaxed": -1.3}, "range_in_decades": 3.6, "H's_rate_over_D's": 5.1}, "250 °C": {"prefactor_THz": 160.0, "log10_of_the_rate_per_second": {"r²SCAN": 3.3, "HSE06": 2.6, "DD-PBE0": 2.5, "HISS": 0.8, "HSE06, relaxed": 2.6}, "range_in_decades": 2.6, "H's_rate_over_D's": 3.2}, "400 °C": {"prefactor_THz": 73.0, "log10_of_the_rate_per_second": {"r²SCAN": 5.4, "HSE06": 4.9, "DD-PBE0": 4.8, "HISS": 3.4, "HSE06, relaxed": 4.9}, "range_in_decades": 2.0, "H's_rate_over_D's": 2.5}}}, {"hop": "the proton moves to another O", "saddles_on_the_way": 6, "at_the_highest": "a rearrangement on the way", "H_moves_Å": [1.27], "film's_change": {"furthest_move": "O by 1.77 Å", "move_over_0.5_Å": "12 O, 9 Zn and 2 In", "bonds_broken": "2 In–O and 9 Zn–O", "bonds_made": "2 In–O and 9 Zn–O"}, "saddle": {"its_unstable_mode_moves_most": "O", "hydrogen": [{"nearest_O_Å": 1.023, "next_O_Å": 1.58, "between_those_O_Å": 2.53, "nearest_O's_metals": "Zn at 1.98 Å (4 O), Zn at 2.04 Å (4 O), Zn at 2.20 Å (4 O), Zn at 2.45 Å (5 O)", "Bader_charge_e": 0.6}], "moving_O's_metals": "Zn at 1.91 Å (4 O), Zn at 1.94 Å (4 O), Zn at 1.98 Å (4 O)", "atoms_within_3.5_Å_of_the_moving_O_xyz": "O 0.00 0.00 0.00; H 1.19 1.04 0.09; Zn -1.36 0.77 1.09; Zn 1.09 -1.57 -0.32; Zn 0.21 1.09 -1.63; O 1.69 1.88 -0.21; O -1.63 1.28 -2.17; O 2.84 -0.66 -0.92; In -2.55 -0.53 -1.73; O 0.45 -2.51 -1.88; O -0.82 2.60 1.70; Zn 1.16 2.70 1.52; O -2.51 -0.35 2.19; O -2.54 -2.23 -0.63; O 1.00 0.53 -3.25; O -2.96 1.80 0.25; O 1.30 -3.09 0.94", "imaginary_wavenumber_cm⁻¹": 36}, "end": {"hydrogen_is": "a hydroxyl", "hydrogen": [{"nearest_O_Å": 0.974, "next_O_Å": 2.14, "between_those_O_Å": 2.79, "nearest_O's_metals": "Zn at 1.97 Å (4 O), Zn at 2.03 Å (4 O), Zn at 2.14 Å (4 O)", "Bader_charge_e": 0.57}]}, "end_over_the_start_eV": {"r²SCAN": 0.98, "HSE06": 1.05, "DD-PBE0": 1.05, "HISS": 1.18, "HSE06, relaxed": 1.05}, "barrier_eV": {"r²SCAN": 1.14, "HSE06": 1.15, "DD-PBE0": 1.16, "HISS": 1.3, "HSE06, relaxed": 1.07}, "barrier's_range_across_methods": {"eV": 0.23, "percent_of_their_mean": 19}, "zero-point_change_eV": -0.04, "rates": {"100 °C": {"prefactor_THz": 5.9, "log10_of_the_rate_per_second": {"r²SCAN": -2.6, "HSE06": -2.8, "DD-PBE0": -2.9, "HISS": -4.8, "HSE06, relaxed": -1.7}, "range_in_decades": 3.0, "H's_rate_over_D's": 1.2}, "250 °C": {"prefactor_THz": 4.1, "log10_of_the_rate_per_second": {"r²SCAN": 1.7, "HSE06": 1.5, "DD-PBE0": 1.4, "HISS": 0.1, "HSE06, relaxed": 2.3}, "range_in_decades": 2.2, "H's_rate_over_D's": 1.2}, "400 °C": {"prefactor_THz": 3.4, "log10_of_the_rate_per_second": {"r²SCAN": 4.0, "HSE06": 3.9, "DD-PBE0": 3.8, "HISS": 2.8, "HSE06, relaxed": 4.5}, "range_in_decades": 1.7, "H's_rate_over_D's": 1.2}}, "notes": ["In relaxed HSE06 there is little or no barrier back, so the end wouldn't last."]}], "notes": ["The search ended while the defect was still finding lower forms, so few of this one's hops were tried."]}, {"charge": "−1", "start": {"hydrogen_is": "H on metal", "hydrogen": [{"nearest_O_Å": 2.477, "its_metals": "Zn at 1.72 Å (3 O), Zn at 1.91 Å (4 O)", "Bader_charge_e": -0.46}]}, "search": "43 relaxations at neighbouring places, 28 NEBs and 33 saddles", "ionising": "It can give electrons to the conduction band, as it becomes a hydroxyl. In r²SCAN the lowest such way found has its top 1.23 eV over the start. That is only an upper bound, and has no rate, since the band lies well over its true edge at this k-point.", "hops": [{"hop": "H moves among the metals", "saddles_on_the_way": 2, "H_moves_Å": [3.32], "film's_change": {"furthest_move": "O by 1.65 Å", "move_over_0.5_Å": "1 O and 2 Zn", "bonds_broken": "2 Zn–O", "bonds_made": "2 Zn–O"}, "saddle": {"its_unstable_mode_moves_most": "O", "hydrogen": [{"nearest_O_Å": 2.385, "its_metals": "Zn at 1.74 Å (3 O), Zn at 2.04 Å (4 O), In at 2.04 Å (5 O)", "Bader_charge_e": -0.45}], "moving_O's_metals": "Zn at 1.92 Å (3 O), Zn at 1.93 Å (4 O), Zn at 1.95 Å (4 O)", "atoms_within_3.5_Å_of_the_moving_O_xyz": "O 0.00 0.00 0.00; Zn 0.74 1.77 0.05; Zn -1.78 -0.74 -0.17; Zn 1.45 -0.92 -0.91; H 2.20 0.88 -0.29; Zn -0.67 -1.15 2.46; O -1.42 -2.26 1.06; O -0.83 2.92 -0.24; O 0.81 -2.63 -1.45; O -3.07 0.73 -0.16; Zn -2.07 1.96 -1.38; O -2.17 -1.63 -1.83; Zn 0.52 0.60 -3.19; Zn 1.35 1.63 2.64; O 0.09 0.38 3.37; Zn -0.17 -3.41 0.08", "imaginary_wavenumber_cm⁻¹": 90}, "end": {"hydrogen_is": "H on metal", "hydrogen": [{"nearest_O_Å": 2.459, "its_metals": "Zn at 1.70 Å (3 O), Zn at 1.76 Å (4 O), Zn at 1.99 Å (3 O)", "Bader_charge_e": -0.45}]}, "end_over_the_start_eV": {"r²SCAN": 0.02, "HSE06": 0.05, "DD-PBE0": 0.05, "HISS": 0.08, "HSE06, relaxed": 0.04}, "barrier_eV": {"r²SCAN": 0.57, "HSE06": 0.62, "DD-PBE0": 0.62, "HISS": 0.68, "HSE06, relaxed": 0.62}, "barrier's_range_across_methods": {"eV": 0.11, "percent_of_their_mean": 17}, "zero-point_change_eV": 0.0, "rates": {"100 °C": {"prefactor_THz": 5.1, "log10_of_the_rate_per_second": {"r²SCAN": 4.9, "HSE06": 4.3, "DD-PBE0": 4.3, "HISS": 3.5, "HSE06, relaxed": 4.3}, "range_in_decades": 1.4, "H's_rate_over_D's": 0.9}, "250 °C": {"prefactor_THz": 5.6, "log10_of_the_rate_per_second": {"r²SCAN": 7.2, "HSE06": 6.8, "DD-PBE0": 6.7, "HISS": 6.2, "HSE06, relaxed": 6.7}, "range_in_decades": 1.0, "H's_rate_over_D's": 1.0}, "400 °C": {"prefactor_THz": 5.9, "log10_of_the_rate_per_second": {"r²SCAN": 8.5, "HSE06": 8.1, "DD-PBE0": 8.1, "HISS": 7.7, "HSE06, relaxed": 8.1}, "range_in_decades": 0.8, "H's_rate_over_D's": 1.0}}}, {"hop": "from H on metal to a hydroxyl", "saddles_on_the_way": 2, "H_moves_Å": [6.83], "film's_change": {"furthest_move": "O by 1.76 Å", "move_over_0.5_Å": "3 O and 2 Zn", "bonds_broken": "2 Zn–O", "bonds_made": "1 Zn–O"}, "saddle": {"its_unstable_mode_moves_most": "H", "hydrogen": [{"nearest_O_Å": 1.615, "its_metals": "Zn at 1.62 Å (3 O), Zn at 1.69 Å (3 O), In at 2.36 Å (5 O)", "Bader_charge_e": -0.19}], "atoms_within_3.5_Å_of_the_moving_H_xyz": "H 0.00 0.00 0.00; O 1.15 -0.53 -1.00; Zn -1.41 0.51 -0.60; Zn 0.32 0.60 1.55; In 1.28 1.53 -1.27; O 0.88 -1.35 1.92; Zn 1.52 -2.00 0.10; O 1.90 1.56 0.82; O -2.06 -1.20 -1.16; O -0.51 1.26 -2.52; Zn -0.59 -2.19 -1.92; Zn -0.73 -2.15 2.54; O -2.85 1.78 -0.66", "imaginary_wavenumber_cm⁻¹": 748}, "end": {"hydrogen_is": "a hydroxyl", "hydrogen": [{"nearest_O_Å": 0.997, "next_O_Å": 1.59, "between_those_O_Å": 2.58, "nearest_O's_metals": "Zn at 1.95 Å (4 O), In at 2.19 Å (5 O)", "Bader_charge_e": 0.61}], "trapped_electrons": {"of_the_highest_filled_level": "Zn with 3 O has 19% (and gains 0.56 e), Zn with 3 O has 17% (and gains 0.42 e)", "closest_of_those_metals": "Zn–Zn at 2.46 Å, against 3.35 in the perfect film"}}, "end_over_the_start_eV": {"r²SCAN": -0.79, "HSE06": -0.86, "DD-PBE0": -0.85, "HISS": -0.76, "HSE06, relaxed": -0.86}, "barrier_eV": {"r²SCAN": 1.39, "HSE06": 1.51, "DD-PBE0": 1.52, "HISS": 1.67, "HSE06, relaxed": 1.5}, "barrier's_range_across_methods": {"eV": 0.28, "percent_of_their_mean": 19}, "zero-point_change_eV": -0.04, "rates": {"100 °C": {"prefactor_THz": 180.0, "log10_of_the_rate_per_second": {"HSE06": -6.1, "DD-PBE0": -6.2, "HISS": -8.3, "HSE06, relaxed": -6.0}, "range_in_decades": 2.3, "H's_rate_over_D's": 1.4}, "250 °C": {"prefactor_THz": 160.0, "log10_of_the_rate_per_second": {"HSE06": -0.3, "DD-PBE0": -0.4, "HISS": -1.9, "HSE06, relaxed": -0.3}, "range_in_decades": 1.6, "H's_rate_over_D's": 1.3}, "400 °C": {"prefactor_THz": 150.0, "log10_of_the_rate_per_second": {"HSE06": 2.9, "DD-PBE0": 2.8, "HISS": 1.7, "HSE06, relaxed": 2.9}, "range_in_decades": 1.3, "H's_rate_over_D's": 1.3}}, "notes": ["At the saddle, in r²SCAN, the highest filled level lies over the conduction edge or within 0.3 eV of it, so in a larger cell the band may take its electrons.", "At the end, in r²SCAN, the highest filled level lies over the conduction edge or within 0.3 eV of it, so in a larger cell the band may take its electrons."]}], "notes": ["It also shifts to and from a neighbouring place, over less than 0.2 eV and with too low a barrier back to count as a hop."]}], "note_on_the_runs": "A run of rough relaxations has up to four, with the time of all and the steps of the longest.", "run_times": ["rough r²SCAN relaxations of a search, in our DFT code, 24 runs (151 atoms): 178 to 1,777 s each on 4 vCPUs (AMD EPYC, Intel Xeon).", "rough r²SCAN bands, with their saddles and descents, in our DFT code, 88 runs (151 atoms): 83 to 4,362 s each on 8 vCPUs (AMD EPYC, Intel Xeon).", "rough r²SCAN bands, with their saddles and descents, in our DFT code, 16 runs (151 atoms): 197 to 3,896 s each on 4 vCPUs (AMD EPYC, Intel Xeon).", "r²SCAN saddle search and single point, in our DFT code, 7 runs (151 atoms): 167 to 788 s each on 8 vCPUs (AMD EPYC, AMD EPYC 9755, Intel Xeon).", "a rough r²SCAN saddle and its descents, in our DFT code (151 atoms): 251 s on 4 vCPUs (AMD EPYC).", "single points in HSE06, DD-PBE0, HISS, with the search for lower states, in our DFT code, 12 runs (151 atoms): 35 to 97 s each on one H100.", "HSE06 saddle search and single point, in our DFT code, 6 runs (151 atoms): 23 to 64 s each on one H100.", "r²SCAN relaxation and single point, in our DFT code, 6 runs (151 atoms): 115 to 771 s each on 8 vCPUs (AMD EPYC, AMD EPYC 9755, Intel Xeon).", "HSE06 relaxation and single point, in our DFT code, 6 runs (151 atoms): 19 to 28 s each on one H100.", "the whole cell's rough r²SCAN force constants, by finite differences, in our DFT code, 11 runs (151 atoms): 137 to 185 s each on one H100.", "single points in r²SCAN, HSE06, DD-PBE0, HISS, with the search for lower states, in our DFT code, 6 runs (151 atoms): 40 to 64 s each on one H100."]}